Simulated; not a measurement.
{"formula": "Ga3O3N", "space_group": "Pm", "property": "spin–orbit splittings at the band edges", "method": {"name": "r²SCAN with spin–orbit coupling", "program": "dft", "known_error": "In our tests on 11 semiconductors with no atom heavier than tellurium, r²SCAN's split-off energies were typically 5% under the measured ones (in Carrier and Wei, arXiv:cond-mat/0403409), while its gaps are usually too narrow, and its spin splittings have had only one test against measurement (Sakano et al., arXiv:1205.3005)."}, "notes": ["The bands, and so the gap, were made self-consistent with spin–orbit coupling, with no atom moved.", "Coordinates of k are in the reciprocal axes of the conventional cell.", "The remaining notes are on the crystal's structure and ground state.", "The gap in r²SCAN is typically 20 to 30% too narrow, by our tests."], "caution": "The crystal's structure or ground state is in some doubt; see the notes after the results.", "values": {"r²SCAN_gap_without_the_coupling_eV": 1.59, "r²SCAN_gap_with_the_coupling_eV": 1.59, "valence_top_at": "zone-boundary point k = (0, 0, 0.5)", "conduction_bottom_at": "Γ", "valence_spin_splitting_meV": 0, "valence_spin_splitting_coefficient_α_eV_Å": "under 0.05", "conduction_spin_splitting_meV": 0, "conduction_spin_splitting_coefficient_α_eV_Å": "under 0.05"}, "structure": {"cell": {"a": 7.999, "b": 6.338, "c": 8.13, "beta": 119.33}, "sites": [["Ga", "1a", 0, 0, 0], ["Ga", "1a", 0.0629, 0, 0.6325], ["Ga", "1a", 0.4261, 0, 0.0648], ["Ga", "1b", 0.0732, 0.5, 0.6398], ["Ga", "1b", 0.4203, 0.5, 0.0544], ["Ga", "1b", 0.9909, 0.5, 0.0036], ["Ga", "2c", 0.2252, 0.2501, 0.3865], ["Ga", "2c", 0.5853, 0.2568, 0.8177], ["Ga", "2c", 0.6639, 0.2433, 0.4653], ["O", "1a", 0.1669, 0, 0.896], ["O", "1a", 0.534, 0, 0.9033], ["O", "1b", 0.1533, 0.5, 0.8954], ["O", "1b", 0.801, 0.5, 0.5191], ["O", "2c", 0.1553, 0.2507, 0.5847], ["O", "2c", 0.4895, 0.2518, 0.1996], ["O", "2c", 0.4946, 0.251, 0.5593], ["O", "2c", 0.8521, 0.2469, 0.9017], ["N", "1a", 0.1509, 0, 0.2569], ["N", "1a", 0.8016, 0, 0.5119], ["N", "1b", 0.1422, 0.5, 0.2592], ["N", "1b", 0.5313, 0.5, 0.9039]], "relaxed_in": "r²SCAN", "starting_structure": "a calculated one from the Alexandria database"}, "ground_state": {"method": "r²SCAN", "program": "dft", "energy_above_hull_meV_per_atom": 71, "magnetic_order": "none"}, "notes_on_the_results": {"notes": ["Without the coupling, neither edge is a threefold level that lies clear of the other bands, so no split-off energy is given.", "Spins at the valence edge: the band's two branches lie within 1 meV of each other. Near the zone-boundary point k = (0, 0, 0.5) they have no splitting that is linear in k, or one with a coefficient under 0.05 eV Å. The fit gives about 0.006, which is too small to be resolved here.", "Spins at the conduction edge: the band's two branches lie within 1 meV of each other. Near Γ they have no splitting that is linear in k, or one with a coefficient under 0.05 eV Å.", "The remaining notes are on the crystal's structure and ground state.", "Another structure of this formula, one from the Materials Project in space group R-3m, lies 22 meV per atom below the crystal."]}, "run_times": {"this_property": ["r²SCAN+SOC single point with band energies (28 atoms, 36 k-points, with a search for the band edges over many further k-points): 2.4 min on 16 vCPUs (Intel Xeon)."]}}